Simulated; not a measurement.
{"formula": "Ti3Ir4Al", "space_group": "Pmma", "property": "Bader charges", "method": {"name": "r²SCAN, with Bader's analysis of the density", "program": "our DFT code", "known_error": "In our tests on over 100 crystals, our DFT code's and VASP's mean charges of an element differed by 0.01 e in the median, and by about 0.3 e at most, in perchlorates, where our DFT code's match a calculation with all the electrons."}, "notes": ["Sites are numbered by element in the order of the structure's list, and are given only where an element's atoms differ by 0.05 e or more.", "A Bader charge is not an oxidation state: in a salt it's usually smaller, and in an alloy it also counts how the atoms share the space.", "Our own script averages the atoms' charges, and gives any maximum of the density on a bond between two like atoms of a non-metal or metalloid to those atoms.", "Electrons between the atoms, as in an electride, count as an atom's unless the density has a maximum there.", "The values leave out spin–orbit coupling."], "structure": {"cell": {"a": 8.899, "b": 5.82, "c": 4.517}, "sites": [["Ti", "2a", 0, 0, 0], ["Ti", "2e", 0.25, 0, 0.4434], ["Ti", "2f", 0.25, 0.5, 0.4289], ["Ir", "4h", 0, 0.2488, 0.5], ["Ir", "4k", 0.25, 0.2526, 0.9273], ["Al", "2b", 0, 0.5, 0]], "relaxed_in": "r²SCAN", "starting_structure": "a calculated one from the Alexandria database"}, "values": {"mean_charges_e": {"Ti": 1.57, "Ir": -1.69, "Al": 2.06}, "charges_of_unlike_sites_e": {"Ir1": -1.65, "Ir2": -1.73}, "mean_basin_volumes_Å3": {"Ti": 8.7, "Ir": 21.4, "Al": 5.3}}, "ground_state": {"method": "r²SCAN", "program": "our DFT code", "energy_above_hull_meV_per_atom": 69, "magnetic_order": "none"}, "run_times": {"this_property": ["Our DFT code, r²SCAN single point with Bader charges (16 atoms, 378 k-points): 36 s on 16 vCPUs (Intel Xeon)."]}}